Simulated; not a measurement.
{"fragment": "CH3CHOH", "formula": "C2H5O", "covered_by": "CH3*, 6 in the cell, or 5.9 a nm²", "face": "Ru(0001)", "about": "Part of a network of reactions for the thermal atomic layer deposition of Ru on itself. The slab was cut from the crystal at rev-vdW-DF2's lattice (a = 2.711, c = 4.276 Å), and is 6.4 Å thick, with its lowest 50% of atoms held. In rev-vdW-DF2's tests of this slab with Cl, CO and an adatom, a finer k-mesh than the energies' moved an energy of adsorption by up to 0.01 eV (0.5%), a wider cell (where the site was the same) by 0.01 eV (0.6%), and more held layers by 0.07 eV (3.3%), where the percentages are of those energies' mean size.", "method": "Plane-wave PAW DFT in our DFT code. rev-vdW-DF2 made the structures and vibrations, from starts that learned potentials proposed, and r²SCAN+rVV10, optB88-vdW and RPBE are single points on those structures. optB88-vdW is close kin to rev-vdW-DF2, so their agreement shows little. RPBE has no dispersion, so it binds large fragments too weakly, to the slab and to each other. A star marks what is adsorbed. Energies are electronic, with no zero-point energy unless they say so. PET-MAD ran with D3 dispersion. The slab is Ru64, with its lowest 32 atoms held, in a cell of 1.02 nm² by 22.5 Å, with a dipole correction. Its k-mesh is 2×2 shifted for structures and 3×3 shifted for energies, which are extrapolated from a Gaussian smearing of 0.2 eV. Each energy had a search for lower electronic states. rev-vdW-DF2's also tested for a magnet, and the other methods have spin only where it found one. In a bond or a structure the slab's atoms are marked (s) and the layer's (l), and z is from the slab's highest atom under the layer alone. Atoms count as bonded within 1.22 times the sum of their covalent radii plus 0.1 Å, and hollows of different stacking aren't told apart. Wavenumbers are with the slab held still, so by the reduced mass the stretch of a bond to one of its atoms is too low, by up to about half where that atom is much the lighter. The layer is held still too, so the stretch of a heavy atom's bond to one of its light atoms can be several times too low. The layer's copies are spectators, and whatever the equation names is added to them. Every structure has that same count, which stay whole on the slab but are arranged anew, and its energy is taken against the layer alone, as its own search arranged it, which needn't be the lowest way. What is added can squeeze the spectators into the rest of a small cell, which can cost more than on a wide face at this coverage. Only a metal atom that is added, bare or in a complex, may bond to spectators, and not if one of its ligands is their like. Any other bond to one counts as another species, and so as another step. Whether such a layer would form, or last at a process's temperature, isn't tested here.", "the_layer_alone_in_rev-vdW-DF2": {"copies_by_their_bonds": {"C to 3 Ru": 4, "C to 2 Ru": 2}}, "known_errors": ["Against 9 binding energies of H, O and small molecules on Ru, Rh and Ir, derived from measurements, the mean absolute error was 0.33 eV (29% of the mean size) in rev-vdW-DF2, 0.49 (43%) in r²SCAN+rVV10, 0.33 (29%) in optB88-vdW and 0.29 (25%) in RPBE. In rev-vdW-DF2, all of them were too strong. RPBE's error is mostly that of NH₃ and two alkanes, which it binds too weakly or not at all. In rev-vdW-DF2, 7 differences between them of over 0.2 eV (0.61 on average) were 25% off, and 100% had the right sign. So rev-vdW-DF2 missed our pass mark (0.2 eV and 25%, with differences under 50% off and 85% right in sign). Trends between faces are barely tested. No measured case had a halogen, a precursor or a large ligand, or was on Mo or a compound.", "That check is of clean faces. Among spectators only two values were checked, water's binding among O on Ru and CO's barrier to burning among O on Rh (with 0.44 of a layer, against the measured 0.5), and the mean absolute error was 0.18 eV (20% of the mean size) in rev-vdW-DF2, 0.33 (37%) in r²SCAN+rVV10, 0.18 (21%) in optB88-vdW and 0.27 (30%) in RPBE. These are too few for a pass.", "A lower arrangement may exist. A fragment that is no step's reactant has seldom had such a start.", "Of 161 random states and tops on covered faces, a search twice as long from another seed found one lower by over 0.1 eV for 29 (18%), by 1.12 eV at most, and only a higher one for 25. It found one for 1 of the 2 that had none.", "In 14 random cases with no spin in the narrower cells, VASP's r²SCAN+rVV10 gave the saddles' heights over their two ends within 0.008 eV of this program's on average (1.0% of their mean size), and 0.04 eV at worst."], "search": "The learned potential PET-MAD relaxed 72 starts, and then 32 changes to the lowest. Some were set aside, as a spectator broke up (13 starts); a spectator rose out of contact with the slab (3 starts); it broke up (2 starts). Another learned potential relaxed the lowest again. DFT relaxed 5 of the proposed structures.", "reaction": "2 CH4(g) + H2O(g) → CH3CHOH* + 2.5 H2(g)", "its_energy_eV": {"covered": {"rev-vdW-DF2": 1.7, "r²SCAN+rVV10": 1.8, "optB88-vdW": 1.51, "RPBE": 3.03, "range": "1.52 eV, 76% of their mean size (0.29 eV without RPBE)", "signs": "agree"}, "clean": {"rev-vdW-DF2": 1.23, "r²SCAN+rVV10": 1.24, "optB88-vdW": 1.26, "RPBE": 2.47}}, "rise_from_the_clean_face_eV": {"rev-vdW-DF2": 0.47, "r²SCAN+rVV10": 0.56, "optB88-vdW": 0.26, "RPBE": 0.56, "range": "0.30 eV, 65% of their mean size (0.30 eV without RPBE)", "signs": "agree"}, "in_rev-vdW-DF2": {"bonded": "C to 1 Ru; O to 1 Ru", "bonded_on_the_clean_face": "C to 2 Ru; H to 1 Ru; O to 1 Ru", "bonds_to_the_slab_Å": {"C5–Ru(s)": [2.16], "O7–Ru(s)": [2.21]}, "own_bonds_Å": {"C1–H2": 1.11, "C1–H3": 1.1, "C1–H4": 1.1, "C1–C5": 1.52, "C5–H6": 1.1, "C5–O7": 1.5, "O7–H8": 0.98}, "bader_charge_e": -0.27, "bader_charges_e": {"C1": 0.03, "H2": -0.01, "H3": 0.0, "H4": -0.01, "C5": 0.19, "H6": -0.01, "O7": -1.03, "H8": 0.56}, "work_function_eV": {"the_layer_alone": 3.84, "with_it": 3.85}, "wavenumbers_cm-1": "142 155 160 215 264 317 406 469 544 730 917 970 1058 1074 1206 1306 1343 1419 1436 2898 2984 3007 3043 3521", "to_the_nearest_spectators_Å": ["H6–H(l) 1.90", "H4–H(l) 1.96", "H4–H(l) 2.13"], "structure_Å": "C1 0.00 0.00 3.16; H2 -0.01 0.48 4.16; H3 0.68 -0.87 3.20; H4 -1.01 -0.37 2.96; C5 0.50 0.97 2.11; H6 1.48 1.32 2.44; O7 -0.39 2.17 2.11; H8 0.07 2.92 2.56; Ru(s) 0.77 0.41 0.03; Ru(s) -0.55 2.70 -0.03; H(l) 2.80 2.66 2.11; H(l) -2.48 0.49 1.99; H(l) -0.91 -2.31 2.08"}, "run_times": ["a search for a fragment's layers with the learned potential PET-MAD (120 atoms): 2,572 s on 16 vCPUs (AMD EPYC).", "anneals by molecular dynamics, and relaxations with a learned potential, and not DFT (88 atoms): 100 s on one shared H100.", "relaxations with a learned potential, and not DFT, 2 runs (88 to 96 atoms): 2 s each on one shared H100.", "rev-vdW-DF2 relaxation of a slab in our DFT code, 9 runs (88 to 96 atoms): 51 to 262 s each on 16 vCPUs (AMD EPYC).", "rev-vdW-DF2 single point on a slab in our DFT code, with a search for lower electronic states, 4 runs (88 to 96 atoms): 33 to 368 s each on 16 vCPUs (AMD EPYC, Intel Xeon).", "a search for a fragment's poses with the learned potential PET-MAD (72 atoms): 508 s on 16 vCPUs (AMD EPYC).", "a search for a fragment's poses among spectators with the learned potential PET-MAD (96 atoms): 354 s on 16 vCPUs (Intel Xeon).", "r²SCAN+rVV10 single point on a slab in our DFT code, with a search for lower electronic states, 2 runs (88 to 96 atoms): 124 to 259 s each on 16 vCPUs (AMD EPYC, Intel Xeon).", "optB88-vdW single point on a slab in our DFT code, with a search for lower electronic states, 2 runs (88 to 96 atoms): 43 to 79 s each on 16 vCPUs (AMD EPYC).", "RPBE single point on a slab in our DFT code, with a search for lower electronic states, 2 runs (88 to 96 atoms): 45 to 80 s each on 16 vCPUs (AMD EPYC, Intel Xeon).", "rev-vdW-DF2 force constants of an adsorbate by finite differences in our DFT code, 2 runs (96 atoms): 320 to 446 s each on 16 vCPUs (AMD EPYC)."]}